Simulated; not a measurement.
{"material": "amorphous SiO₂/largely crystalline HfO₂ with an oxide layer of 50% Ho and 50% Lu", "family": "dipole layers between amorphous silica and largely crystalline hafnia", "design": {"dopant": "Lu", "codopant": "Ho", "share": 50}, "added_cations_1e14_per_cm2": {"Ho": 3.63, "Lu": 3.63}, "method": "Learned potentials made this structure. NEP89 quenched the two films, and PET-MAD relaxed them, and then, with every mass set to 25 u, melted the middle of the stack at 5000 K, held it at 3200 K for 4.5 ps, cooled it to 1400 K in 9 ps and then to 100 K, and relaxed it. r²SCAN in our DFT code at 500 eV (PAW, Γ point, dipole correction) then relaxed it for up to 12 steps, towards 0.12 eV/Å. Atoms tagged 0 stayed where the potentials put them, and those tagged 2 moved as one body. The undoped stacks' and crystalline oxides' values were calculated beforehand in our DFT code, with the same PAW files. A threshold shift is the vacuum step of a blank, which is the same stack with a layer of HfO₂, less this stack's. The learned potential is poor for open 4f shells, so it melted Y in place of Ho, and only the DFT relaxation tells the two apart. There Ho is trivalent, with its 4f electrons held in the core, so their levels are left out of the gap.", "check_against_measurements": "This method missed its check: for six elements, differences between mean shifts were 0.32 V off, where 0.25 was allowed and predicting no change gives 0.44. That supports a large change's direction, and not its size. The other quantities are unchecked. No measured shift was compared for Ho. No measured shift was compared for Lu.", "limits": "There is no silicon channel, gate metal or fixed charge, and the layer was put at the interface by hand. The potentials have no explicit long-range electrostatics. PET-MAD's energies favour large dipoles more than r²SCAN's do, so it probably exaggerates differences between layers. The slab's free faces can set its gap. The melt's height is fixed by an assumed volume for each oxide, which the added thickness mostly repeats.", "note": "This is one small glass. Its step scatters from glass to glass by 0.6 to 1.2 V, depending on the layer, so only the mean of many is a prediction. A state's shares are as our DFT code divides it among the atoms, and another division would give other shares.", "caution": "Some of these results are doubtful; see the notes after them.", "zero_of_the_shifts": "The blank only adds HfO₂ to HfO₂, which should shift nothing, yet its vacuum step lies 0.26 ± 0.05 V from that of the stack with no layer, for an unknown cause. So the zero of these shifts is unsure by about that much, and those from the blank were mostly more negative than the measured ones. This layer's mean shift is negative from the blank and positive from the stack with no layer, so the calculation doesn't show which way it moves a threshold.", "threshold_shift_of_all_cells_V": {"mean": -0.219, "standard_error": 0.072, "cells": 128, "mean_from_the_stack_with_no_layer": 0.046}, "r2SCAN": {"vacuum_step_hafnia_less_silica_eV": 0.279, "slab_gap_eV": 3.549, "highest_filled_state_shares": {"O": 0.95, "Si": 0.01, "Hf": 0.04, "Ho": 0.0, "Lu": 0.0}, "lowest_empty_state_shares": {"O": 0.69, "Si": 0.25, "Hf": 0.0, "Ho": 0.01, "Lu": 0.04}, "threshold_shift_V": -2.133, "largest_force_left_eV_per_angstrom": 0.863, "dopants": {"Ho": {"effective_coordination_number": 5.44, "oxygen_bond_angstrom": 2.257, "share_of_its_oxygens_on_Si": 0.5, "share_of_its_oxygens_on_Hf": 0.6}, "Lu": {"effective_coordination_number": 5.07, "oxygen_bond_angstrom": 2.195, "share_of_its_oxygens_on_Si": 0.75, "share_of_its_oxygens_on_Hf": 0.19}}, "Si_O_Si_bridges": 38, "oxygens_on_one_Si": 20, "O_O_bonds": 0}, "structure_from_the_learned_potentials": {"cell_angstrom": [10.5, 10.5, 29.0], "elements": "O O O O O O O O O O Si O O Si O Si O Si Si Si O O Si O Si Si O O O O O O O O O Si Si Si Si O O O O Si Si Si Si O O O O O O Si O Si Si Si O Si Si O O O Si O O O O O O O Hf O O Hf O O O Hf Hf O Hf O Hf Hf Hf Hf O Hf O O Hf O O O Hf Hf Hf O O O O O O O O O O O O Hf Hf O Hf Hf O O O Hf O O Hf O O O O O Hf O O O O O O Hf O O Hf O O O O Hf Ho Lu O O O Ho O Lu O O O Lu O O O Lu Ho O O Ho", "tags": "00000010100110011001011100111000000101111111001101010010101110101011111111121122221111221121212211222221111222121122121111112121212212212211222211111111111111111111", "positions_angstrom": [[5.554, 1.892, 6.207], [6.562, 4.452, 5.699], [10.26, 9.547, 7.645], [0.335, 1.472, 8.763], [4.855, 10.169, 7.572], [3.696, 0.195, 5.231], [9.856, 5.584, 10.663], [0.95, 10.071, 5.318], [2.533, 8.877, 11.537], [6.982, 8.707, 7.673], [5.445, 3.518, 6.502], [3.34, 7.191, 13.415], [5.069, 8.997, 12.359], [2.313, 3.588, 6.135], [0.058, 5.784, 7.91], [4.59, 6.352, 9.561], [4.15, 8.855, 16.219], [0.138, 5.9, 6.296], [1.889, 1.726, 8.367], [3.765, 8.044, 12.15], [4.656, 7.613, 8.477], [1.34, 7.104, 9.865], [2.683, 8.329, 16.75], [7.649, 3.782, 9.957], [2.177, 0.62, 5.691], [10.296, 10.442, 8.973], [6.148, 3.729, 12.412], [6.576, 0.93, 18.073], [7.525, 1.68, 11.425], [8.821, 9.131, 5.614], [3.919, 3.954, 6.044], [5.776, 3.847, 8.091], [0.394, 7.495, 5.946], [2.238, 0.575, 7.3], [6.264, 9.827, 5.431], [6.449, 8.781, 11.513], [7.304, 8.705, 6.059], [6.982, 1.03, 16.444], [0.518, 5.743, 9.493], [1.897, 6.988, 16.184], [8.934, 0.062, 9.838], [6.096, 5.805, 9.79], [4.092, 6.862, 11.025], [2.886, 3.845, 10.004], [7.601, 5.665, 6.142], [6.919, 4.729, 8.895], [8.647, 0.509, 11.39], [9.383, 6.073, 13.302], [7.612, 5.646, 7.764], [3.682, 5.051, 9.172], [9.173, 5.46, 5.695], [9.943, 0.859, 12.26], [2.057, 3.175, 7.683], [10.387, 9.056, 6.102], [0.974, 9.758, 9.824], [5.102, 0.3, 6.088], [7.042, 4.705, 16.545], [5.566, 8.991, 8.437], [1.36, 4.416, 9.874], [1.144, 8.476, 10.782], [7.398, 3.269, 11.49], [7.103, 7.134, 5.604], [0.724, 4.257, 12.74], [1.957, 2.213, 5.269], [9.879, 4.992, 12.191], [1.336, 4.87, 5.785], [6.036, 9.221, 9.99], [5.563, 1.39, 15.627], [3.364, 3.886, 11.545], [8.623, 3.948, 12.346], [2.829, 2.194, 9.659], [7.709, 9.766, 12.021], [2.652, 4.831, 16.404], [0.711, 4.437, 16.075], [8.423, 7.174, 20.17], [1.313, 7.266, 22.236], [2.808, 8.274, 18.413], [7.998, 4.656, 19.669], [8.313, 5.901, 23.712], [10.063, 4.601, 23.341], [4.816, 2.017, 22.24], [4.816, 5.898, 23.709], [10.021, 4.892, 19.693], [8.177, 1.893, 20.144], [9.856, 2.887, 16.611], [10.239, 10.039, 16.13], [6.561, 9.85, 23.338], [6.566, 4.605, 23.339], [0.297, 1.515, 15.238], [6.702, 10.119, 19.617], [6.562, 8.377, 21.947], [10.143, 6.223, 18.33], [1.312, 2.015, 22.241], [9.88, 8.541, 17.414], [1.312, 8.706, 23.762], [8.311, 0.648, 23.716], [2.924, 9.886, 19.786], [10.016, 1.027, 19.584], [10.061, 9.852, 23.34], [3.064, 3.127, 21.955], [10.063, 3.127, 21.953], [8.31, 8.707, 23.759], [4.817, 3.458, 23.766], [3.07, 0.782, 18.438], [0.819, 9.824, 19.696], [4.782, 7.116, 20.173], [6.741, 6.116, 17.346], [4.81, 0.648, 23.711], [10.063, 8.377, 21.949], [3.063, 8.378, 21.949], [3.082, 3.008, 17.204], [8.313, 7.265, 22.234], [3.06, 6.287, 19.508], [9.985, 0.938, 17.6], [4.812, 7.266, 22.235], [3.064, 4.601, 23.342], [1.358, 1.92, 20.152], [1.314, 5.897, 23.71], [6.606, 8.399, 18.593], [6.586, 6.359, 19.466], [10.099, 8.576, 14.82], [5.342, 4.718, 19.569], [10.044, 8.224, 19.384], [1.257, 7.152, 20.175], [8.314, 3.458, 23.766], [8.751, 9.833, 19.709], [10.06, 5.849, 21.754], [6.553, 3.486, 17.468], [8.313, 2.015, 22.241], [4.786, 2.227, 20.086], [1.312, 3.455, 23.769], [3.056, 0.6, 21.755], [6.272, 4.568, 15.091], [3.063, 5.85, 21.755], [10.059, 0.599, 21.756], [2.987, 2.752, 19.247], [4.813, 8.706, 23.762], [6.56, 0.6, 21.755], [6.553, 3.155, 19.408], [4.827, 9.806, 20.12], [1.31, 0.647, 23.714], [6.565, 5.85, 21.752], [6.566, 3.128, 21.952], [3.062, 9.853, 23.34], [3.407, 0.823, 16.222], [8.935, 8.215, 13.17], [8.663, 4.676, 16.255], [1.95, 4.53, 19.452], [7.582, 10.046, 16.057], [10.075, 6.579, 16.142], [7.068, 7.354, 11.968], [2.661, 5.296, 12.882], [10.426, 8.271, 11.756], [1.759, 9.684, 16.347], [10.065, 3.212, 18.602], [4.974, 2.955, 14.166], [8.131, 2.069, 15.98], [3.109, 1.736, 14.197], [3.703, 5.843, 17.693], [7.169, 5.685, 13.448], [6.34, 8.207, 16.419], [3.475, 4.485, 14.599], [7.502, 7.262, 14.787], [1.086, 1.97, 13.333]]}, "structure_after_r2SCAN": {"cell_angstrom": [10.5, 10.5, 29.0], "elements": "O O O O O O O O O O Si O O Si O Si O Si Si Si O O Si O Si Si O O O O O O O O O Si Si Si Si O O O O Si Si Si Si O O O O O O Si O Si Si Si O Si Si O O O Si O O O O O O O Hf O O Hf O O O Hf Hf O Hf O Hf Hf Hf Hf O Hf O O Hf O O O Hf Hf Hf O O O O O O O O O O O O Hf Hf O Hf Hf O O O Hf O O Hf O O O O O Hf O O O O O O Hf O O Hf O O O O Hf Ho Lu O O O Ho O Lu O O O Lu O O O Lu Ho O O Ho", "tags": "00000010100110011001011100111000000101111111001101010010101110101011111111121122221111221121212211222221111222121122121111112121212212212211222211111111111111111111", "positions_angstrom": [[5.554, 1.892, 6.207], [6.562, 4.452, 5.699], [10.26, 9.547, 7.645], [0.335, 1.472, 8.763], [4.855, 10.169, 7.572], [3.696, 0.195, 5.231], [9.824, 5.743, 10.546], [0.95, 10.071, 5.318], [2.815, 8.99, 11.177], [6.982, 8.707, 7.673], [5.445, 3.518, 6.502], [3.303, 7.498, 13.364], [5.205, 9.061, 12.358], [2.313, 3.588, 6.135], [0.058, 5.784, 7.91], [4.604, 6.356, 9.592], [3.809, 9.124, 15.791], [0.138, 5.9, 6.296], [1.889, 1.726, 8.367], [3.871, 8.19, 12.09], [4.656, 7.613, 8.477], [1.49, 7.101, 9.702], [2.341, 8.554, 16.274], [7.751, 3.781, 9.852], [2.177, 0.62, 5.691], [10.296, 10.442, 8.973], [6.061, 3.88, 12.147], [6.045, 1.248, 17.562], [7.462, 1.76, 11.344], [8.821, 9.131, 5.614], [3.919, 3.954, 6.044], [5.776, 3.847, 8.091], [0.394, 7.495, 5.946], [2.238, 0.575, 7.3], [6.264, 9.827, 5.431], [6.512, 8.851, 11.425], [7.304, 8.705, 6.059], [6.527, 1.318, 15.936], [0.554, 5.778, 9.454], [1.418, 7.294, 15.722], [8.852, 0.142, 9.677], [6.101, 5.791, 9.79], [4.155, 6.864, 11.083], [2.874, 3.867, 10.08], [7.601, 5.665, 6.142], [6.919, 4.729, 8.895], [8.596, 0.629, 11.223], [9.369, 6.187, 13.187], [7.612, 5.646, 7.764], [3.682, 5.056, 9.232], [9.173, 5.46, 5.695], [9.943, 0.916, 11.998], [2.057, 3.175, 7.683], [10.387, 9.056, 6.102], [0.825, 9.693, 9.927], [5.102, 0.3, 6.088], [6.566, 5.013, 16.088], [5.566, 8.991, 8.437], [1.35, 4.436, 9.88], [1.383, 8.419, 10.703], [7.348, 3.349, 11.386], [7.103, 7.134, 5.604], [0.631, 4.383, 12.522], [1.957, 2.213, 5.269], [9.794, 5.114, 12.062], [1.336, 4.87, 5.785], [5.997, 9.31, 9.955], [5.165, 1.77, 15.109], [3.278, 3.979, 11.645], [8.56, 4.058, 12.236], [2.8, 2.224, 9.688], [7.757, 9.846, 11.862], [2.186, 5.089, 16.197], [0.246, 4.783, 15.735], [7.952, 7.45, 19.664], [0.808, 7.599, 21.731], [2.344, 8.585, 17.946], [7.388, 4.99, 19.23], [7.807, 6.233, 23.206], [9.558, 4.934, 22.835], [4.31, 2.35, 21.734], [4.31, 6.23, 23.203], [9.325, 5.283, 19.225], [7.666, 2.232, 19.638], [9.404, 3.227, 16.149], [10.039, 10.41, 15.725], [6.056, 10.182, 22.833], [6.06, 4.937, 22.834], [-0.015, 1.889, 14.876], [6.202, 10.437, 19.086], [6.056, 8.71, 21.441], [9.56, 6.544, 17.828], [0.807, 2.348, 21.735], [9.525, 8.905, 16.95], [0.806, 9.039, 23.256], [7.806, 0.981, 23.21], [2.45, 10.124, 19.339], [9.512, 1.37, 19.109], [9.556, 10.184, 22.834], [2.558, 3.459, 21.449], [9.558, 3.46, 21.447], [7.804, 9.039, 23.253], [4.311, 3.79, 23.26], [2.572, 1.032, 18.006], [0.343, 10.164, 19.251], [4.297, 7.481, 19.68], [6.358, 6.406, 16.918], [4.304, 0.98, 23.205], [9.558, 8.71, 21.444], [2.558, 8.711, 21.443], [2.797, 3.194, 16.7], [7.807, 7.598, 21.728], [2.655, 6.628, 18.928], [9.569, 1.288, 17.15], [4.307, 7.598, 21.729], [2.559, 4.934, 22.836], [0.828, 2.339, 19.646], [0.808, 6.229, 23.204], [6.131, 8.71, 18.085], [6.064, 6.708, 18.969], [9.836, 9.003, 14.402], [4.789, 5.056, 19.012], [9.576, 8.565, 18.894], [0.786, 7.433, 19.655], [7.808, 3.791, 23.26], [8.256, 10.15, 19.216], [9.555, 6.181, 21.248], [6.192, 3.776, 17.017], [7.808, 2.347, 21.735], [4.3, 2.518, 19.6], [0.807, 3.788, 23.263], [2.55, 0.932, 21.249], [5.689, 4.957, 14.698], [2.558, 6.183, 21.249], [9.553, 0.932, 21.25], [2.53, 2.966, 18.719], [4.307, 9.038, 23.257], [6.055, 0.932, 21.249], [6.018, 3.469, 18.938], [4.358, 10.117, 19.666], [0.804, 0.979, 23.208], [6.059, 6.182, 21.246], [6.06, 3.461, 21.446], [2.556, 10.185, 22.834], [3.164, 1.055, 15.827], [9.082, 8.28, 12.734], [8.141, 4.967, 15.552], [1.73, 4.861, 18.454], [6.983, 10.303, 15.586], [9.605, 6.923, 15.68], [7.163, 7.42, 11.722], [2.374, 5.728, 12.677], [10.998, 7.907, 11.886], [1.485, 9.975, 15.879], [9.502, 3.617, 18.143], [4.465, 3.282, 13.662], [7.736, 2.292, 15.505], [2.806, 1.838, 13.809], [3.373, 6.418, 17.076], [7.144, 5.807, 13.35], [5.97, 8.449, 15.906], [2.94, 4.711, 14.343], [7.539, 7.48, 14.536], [0.901, 2.239, 13.036]]}, "notes_on_the_results": {"known_limit": "Where our DFT code holds a lanthanide's 4f shell in the core, it uses pslibrary's PAW files with an added f projector. That projector was set by agreement with VASP, so a repeat in VASP isn't wholly independent. "}, "run_times": ["melt and quench of 2 cells with the learned potential PET-MAD, 64 runs (164 atoms): 3,390 to 8,119 s each on 4 vCPUs (AMD EPYC).", "r²SCAN relaxation in our DFT code, 128 runs (164 atoms): 139 to 1,400 s each on 16 vCPUs (AMD EPYC, Intel Xeon).", "HSE06 single point in our DFT code, 4 runs (164 atoms): 642 to 1,086 s each on 16 vCPUs (AMD EPYC, Intel Xeon)."]}